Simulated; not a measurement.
{"formula": "K5Li2EuF10", "space_group": "Pnma", "property": "magnetic ground state among collinear orders", "method": {"name": "r²SCAN", "program": "dft", "known_error": "On compounds whose moments are Eu's in our tests, it told rightly whether a magnet has a net moment or is an antiferromagnet in 40 of 65, gave a net moment to 25 of the 51 antiferromagnets, and gave moments to all 6 that have no magnetic order. Its competing phases and elements may have used any of our builds. Put on one zero, their energies agreed within 0.13 meV per atom in nine of ten, but about one magnetic run in fifty ended in another state."}, "notes": ["The moments are spins alone, and a site's is that within a sphere whose radius is about 0.4 of its atom's shortest bond.", "r²SCAN puts Eu's filled 4f levels too high, which narrows the gap of a compound of divalent Eu or closes it, and its volume can be 5% too small. It also binds trivalent Eu too weakly, by about 0.6 eV for each Eu atom beyond its usual error, in our test against measurement.", "Beside the open 4f shell of trivalent Ce, Eu or Yb, the gap in r²SCAN usually opens at the 4f levels, and was 4 to 8 times too narrow in our tests on five oxides."], "caution": "Some of these results are doubtful; see the notes after them.", "structure": {"cell": {"a": 20.379, "b": 7.722, "c": 6.827}, "sites": [["K", "4c", 0.1378, 0.25, 0.064], ["K", "8d", 0.0431, 0.5218, 0.7471], ["K", "8d", 0.2171, 0.025, 0.5708], ["Li", "4c", 0.0778, 0.25, 0.4713], ["Li", "4c", 0.3269, 0.25, 0.3421], ["Eu", "4c", 0.3929, 0.25, 0.7613], ["F", "4c", 0.1269, 0.25, 0.6887], ["F", "4c", 0.2402, 0.25, 0.2898], ["F", "4c", 0.2819, 0.25, 0.8031], ["F", "4c", 0.3684, 0.25, 0.1038], ["F", "4c", 0.4805, 0.25, 0.5428], ["F", "4c", 0.4913, 0.25, 0.9519], ["F", "8d", 0.0901, 0.0381, 0.3472], ["F", "8d", 0.1469, 0.5747, -0.0012]], "relaxed_in": "r²SCAN", "starting_structure": "a measured one from the Crystallography Open Database"}, "values": {"magnetic_order": "ferromagnetic", "kind_of_order_is_decided_in_this_method": false, "net_moment_μB_per_formula_unit": 6.0, "magnetisation_T": 0.26, "site_moments_μB": {"Eu": 5.89}}, "ground_state": {"method": "r²SCAN", "program": "dft", "energy_above_hull_meV_per_atom": 0}, "notes_on_the_results": {"notes": ["The lowest orders that were compared lie within 1 meV per magnetic atom of each other, so in this method the crystal would order only below about 10 K, if at all, unless other pairs of spins couple more strongly.", "Its Eu has a moment of about 6 μB, which marks it as trivalent, or nearly so. The real trivalent ion has no moment in its ground state, since its orbital moment, which is left out here, cancels its spin. r²SCAN also puts its one empty majority-spin 4f level at or just above the Fermi level, which closes any real gap or makes it far too narrow.", "The magnetic order is undecided, since the lowest states are too close to rank with confidence. One of them has opposed spins and no net moment, and the values are for another.", "This is the lowest state found from nine collinear starts. With the full k-points, and relaxed only where that promised a gain, the best other state, in which the share of Eu–Eu pairs that are opposed is all at 6.68 Å, half at 6.83 Å and half at 7.78 Å, lies within 0.1 meV per Eu of it."]}}